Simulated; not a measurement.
{"material": "Ni₂In on diamond(111)", "family": "contacts to diamond", "design": {"semiconductor": "diamond", "face": "(111)", "contact": "Ni2In", "termination": null}, "name": "Ni₂In on diamond(111)", "semiconductor": "diamond", "semiconductor_face": "(111)", "contact": "Ni2In", "contact_structure": "relaxed from COD 7063465", "contact_space_group": "P6_3/mmc", "spin": "none, so any magnetic order is left out", "terminating_element": null, "segregated_element": null, "method": "Periodic cells of alternating semiconductor and contact, each with two interfaces and its own orientation of the contact, which takes the strain. The learned potential PET-MAD chose each cell's endings and arrangement. Our DFT code then relaxed all but the semiconductor's middle in r²SCAN (PAW, 480 eV). A barrier joins r²SCAN's Fermi level to the bulk's HSE06 band edges through the electrostatic potential in that middle, with spin–orbit coupling in the valence edge. It and the interface energy are means of the cell's two interfaces. The interface energy is against the bulk semiconductor and the strained contact, whose strain energy is the learned potential's, at the chemical potentials given, which are in the middle of any range that is left free, and against the pure element for any added atoms. That with no reservoir has each cell at the potentials that favour it least, of those that the two crystals allow. A relaxation has settled once its forces are under 0.12 eV/Å and the next step promises under 0.03 eV, or once they are under 0.35 eV/Å and two steps have gained under 0.03 eV.", "check_against_measurements": {"summary": "This method failed its comparison with measurements on such contacts. Against published hole barriers of 38 contacts on bare or terminated diamond, it was 0.62 eV off (root mean square), and 0.31 eV too high on average. The difference between two contacts or terminations was 0.66 eV off, which ties with the 0.67 eV of predicting none. Compounds and interface energies are unchecked. That comparison came before terminated faces were made to keep their order, and a rerun of most of those cases was no better. The calculated gap is 5.30 eV, against a measured 5.47 (as quoted by Baumann and Nemanich, Journal of Applied Physics 83, 2072, 1998). So these values are this method's, and aren't known to be a real contact's.", "properties": {}}, "notes": ["every interface is clean and at 0 K; the search lets the outer 3 to 4 Å of each crystal mix, which for a reactive metal can take up most or all of the contact, as that may be only 11 Å thick", "the search is short and can miss the lowest arrangement, and the barriers have no image lowering or band bending", "the k-mesh is shifted to leave out the zone's centre, so states at a band's very edge aren't sampled; a negative barrier means that the Fermi level lies in the band, and its size is rough", "VASP supplied the band edges' small steps from the k-mesh to the true extrema, and the spin–orbit shift"], "electron_barrier_eV": 3.99, "hole_barrier_eV": 1.31, "hse06_band_gap_eV": 5.3, "interface_energy_J_per_m2": 3.31, "interface_energy_with_no_reservoir_J_per_m2": 3.32, "values_are": "means over the cells", "cells_without_a_result": 0, "barrier_standard_error_eV": 0.17, "barrier_standard_error_is": "from the difference between a cell's two interfaces", "chemical_potentials_against_the_elements_eV": {"C": 0.0, "Ni": -0.01, "In": -0.02}, "cells": [{"contact_face": "(10-10)", "contact_strains_percent": [2.3, -2.9], "area_angstrom2": 22.0, "formula": "C66In7Ni15", "electron_barrier_eV": 4.13, "hole_barrier_eV": 1.16, "interface_energy_J_per_m2": 3.12, "rough_electron_barriers_at_the_semiconductors_upper_and_lower_faces_from_the_field_in_its_middle_eV": [3.65, 4.62], "k_mesh": [6, 6, 1], "largest_force_eV_per_angstrom": 0.345, "relaxation_settled": true, "thickest_mixed_layer_angstrom": 0.0, "contact_atoms": 22, "contact_atoms_over_3.6_angstrom_from_the_semiconductors": 14, "structure_from_the_learned_potential": {"lattice_angstrom": [[0.0, 4.361, 0.0], [-5.035, 0.0, 0.0], [-2.947, 0.643, 30.847]], "species": ["Ni", "In", "Ni", "Ni", "In", "Ni", "C", "C", "C", "C", "C", "C", "C", "C", "C", "C", "C", "C", "C", "C", "C", "C", "C", "C", "C", "C", "C", "C", "C", "C", "C", "C", "C", "C", "C", "C", "C", "C", "C", "C", "C", "C", "C", "C", "C", "C", "C", "C", "C", "C", "C", "C", "C", "C", "C", "C", "C", "C", "C", "C", "C", "C", "C", "C", "C", "C", "C", "C", "C", "C", "C", "C", "Ni", "Ni", "Ni", "In", "In", "Ni", "Ni", "Ni", "In", "Ni", "Ni", "In", "Ni", "Ni", "In", "Ni"], "cartesian_positions_angstrom": [[-2.112, 1.538, -11.179], [-4.701, 1.458, -11.024], [-1.204, 3.64, -9.766], [-3.754, 3.624, -9.712], [-2.494, 1.544, -8.683], [0.004, 1.133, -8.353], [-0.715, 3.678, -7.919], [-4.313, 3.675, -7.904], [-1.216, 3.638, -6.444], [-3.818, 3.648, -6.436], [-2.513, 1.472, -6.427], [-0.002, 1.433, -6.388], [-2.514, 0.005, -6.002], [-1.254, 2.177, -5.933], [-3.776, 2.173, -5.942], [-0.0, 0.008, -5.84], [-2.518, 4.362, -4.394], [-1.261, 2.184, -4.372], [-3.777, 2.179, -4.372], [-0.002, 4.361, -4.339], [-3.776, 0.727, -3.858], [-0.002, 2.905, -3.856], [-1.265, 0.729, -3.866], [-2.517, 2.908, -3.865], [-3.777, 0.727, -2.313], [0.0, 2.907, -2.313], [-1.259, 0.727, -2.313], [-2.518, 2.907, -2.313], [-2.518, 1.454, -1.799], [-3.777, 3.634, -1.799], [0.0, 1.454, -1.799], [-1.259, 3.634, -1.799], [-2.518, 1.454, -0.257], [-3.777, 3.634, -0.257], [0.0, 1.454, -0.257], [-1.259, 3.634, -0.257], [-1.259, 2.18, 0.257], [-2.518, 4.361, 0.257], [-3.777, 2.18, 0.257], [0.0, 4.361, 0.257], [-1.259, 2.18, 1.799], [-2.518, 4.361, 1.799], [-3.777, 2.18, 1.799], [0.0, 4.361, 1.799], [0.0, 2.907, 2.313], [-1.259, 0.727, 2.313], [-2.518, 2.907, 2.313], [-3.777, 0.727, 2.313], [0.001, 2.905, 3.859], [-1.258, 0.724, 3.858], [-2.519, 2.906, 3.858], [-3.778, 0.723, 3.854], [-1.256, 3.634, 4.368], [-2.52, 1.45, 4.367], [-5.032, 1.446, 4.37], [-3.777, 3.636, 4.366], [-2.518, 1.452, 5.907], [-1.256, 3.626, 5.915], [-5.038, 1.448, 5.915], [-3.779, 3.634, 5.915], [-1.259, 2.176, 6.409], [-2.515, 4.358, 6.41], [-3.778, 2.173, 6.404], [-5.034, 4.358, 6.44], [-1.256, 2.176, 7.976], [-2.519, 0.005, 7.974], [-3.779, 2.173, 7.977], [-5.037, -0.004, 8.064], [-2.516, 2.909, 8.46], [-1.276, 0.728, 8.473], [-5.037, 2.878, 8.477], [-3.767, 0.722, 8.48], [-1.249, 2.084, 10.092], [-3.841, 2.091, 10.091], [-2.546, 4.275, 10.106], [-0.027, 4.279, 11.255], [-2.539, 2.117, 12.308], [-0.012, 2.101, 12.55], [-1.34, 4.298, 13.743], [-3.888, 4.305, 13.792], [-0.223, 2.108, 15.01], [-2.757, 2.149, 14.777], [0.068, 4.282, 16.328], [-2.504, 4.33, 16.113], [-1.501, 2.159, 17.341], [-4.005, 2.113, 17.363], [-0.709, 4.351, 18.67], [-3.28, 4.27, 18.584]]}, "structure_relaxed_in_r2scan": {"lattice_angstrom": [[0.0, 4.361, 0.0], [-5.035, 0.0, 0.0], [-3.056, 0.759, 30.741]], "species": ["Ni", "In", "Ni", "Ni", "In", "Ni", "C", "C", "C", "C", "C", "C", "C", "C", "C", "C", "C", "C", "C", "C", "C", "C", "C", "C", "C", "C", "C", "C", "C", "C", "C", "C", "C", "C", "C", "C", "C", "C", "C", "C", "C", "C", "C", "C", "C", "C", "C", "C", "C", "C", "C", "C", "C", "C", "C", "C", "C", "C", "C", "C", "C", "C", "C", "C", "C", "C", "C", "C", "C", "C", "C", "C", "Ni", "Ni", "Ni", "In", "In", "Ni", "Ni", "Ni", "In", "Ni", "Ni", "In", "Ni", "Ni", "In", "Ni"], "cartesian_positions_angstrom": [[-2.104, 1.576, -11.132], [-4.698, 1.296, -10.994], [-1.217, 3.539, -9.715], [-3.784, 3.46, -9.668], [-2.486, 1.426, -8.64], [0.021, 1.199, -8.376], [-0.719, 3.717, -7.907], [-4.318, 3.701, -7.9], [-1.215, 3.641, -6.434], [-3.823, 3.647, -6.432], [-2.519, 1.47, -6.432], [0.002, 1.438, -6.382], [-2.517, 0.009, -5.993], [-1.255, 2.174, -5.941], [-3.781, 2.18, -5.944], [-0.002, 0.016, -5.829], [-2.519, 4.356, -4.396], [-1.26, 2.184, -4.371], [-3.777, 2.187, -4.376], [0.001, 4.362, -4.326], [-3.77, 0.734, -3.858], [-0.001, 2.902, -3.849], [-1.266, 0.729, -3.858], [-2.519, 2.91, -3.865], [-3.777, 0.727, -2.313], [0.0, 2.907, -2.313], [-1.259, 0.727, -2.313], [-2.518, 2.907, -2.313], [-2.518, 1.454, -1.799], [-3.777, 3.634, -1.799], [0.0, 1.454, -1.799], [-1.259, 3.634, -1.799], [-2.518, 1.454, -0.257], [-3.777, 3.634, -0.257], [0.0, 1.454, -0.257], [-1.259, 3.634, -0.257], [-1.259, 2.18, 0.257], [-2.518, 4.361, 0.257], [-3.777, 2.18, 0.257], [0.0, 4.361, 0.257], [-1.259, 2.18, 1.799], [-2.518, 4.361, 1.799], [-3.777, 2.18, 1.799], [0.0, 4.361, 1.799], [0.0, 2.907, 2.313], [-1.259, 0.727, 2.313], [-2.518, 2.907, 2.313], [-3.777, 0.727, 2.313], [-0.006, 2.904, 3.857], [-1.264, 0.735, 3.854], [-2.517, 2.907, 3.856], [-3.777, 0.724, 3.856], [-1.259, 3.643, 4.363], [-2.523, 1.456, 4.373], [-5.036, 1.448, 4.373], [-3.782, 3.631, 4.367], [-2.516, 1.457, 5.917], [-1.26, 3.64, 5.911], [-5.036, 1.45, 5.926], [-3.774, 3.632, 5.917], [-1.258, 2.188, 6.411], [-2.518, 4.362, 6.411], [-3.776, 2.18, 6.417], [-5.034, 4.355, 6.441], [-1.26, 2.175, 7.979], [-2.512, 0.013, 7.966], [-3.77, 2.18, 7.99], [-5.027, -0.001, 8.06], [-2.51, 2.927, 8.469], [-1.267, 0.73, 8.487], [-5.036, 2.884, 8.481], [-3.754, 0.732, 8.486], [-1.225, 2.192, 10.116], [-3.78, 2.174, 10.128], [-2.511, 4.35, 10.127], [-0.007, 4.374, 11.213], [-2.466, 2.165, 12.349], [0.08, 2.205, 12.579], [-1.412, 4.318, 13.661], [-3.963, 4.395, 13.715], [-0.516, 2.105, 14.965], [-3.077, 2.271, 14.798], [0.057, 4.251, 16.205], [-2.531, 4.446, 16.053], [-1.622, 2.301, 17.31], [-4.116, 2.101, 17.284], [-0.78, 4.489, 18.573], [-3.356, 4.196, 18.494]]}}, {"contact_face": "(10-11)", "contact_strains_percent": [2.3, -1.1], "area_angstrom2": 27.4, "formula": "C90In10Ni17", "electron_barrier_eV": 4.03, "hole_barrier_eV": 1.27, "interface_energy_J_per_m2": 3.42, "k_mesh": [6, 4, 1], "largest_force_eV_per_angstrom": 0.213, "relaxation_settled": true, "thickest_mixed_layer_angstrom": 0.0, "contact_atoms": 27, "contact_atoms_over_3.6_angstrom_from_the_semiconductors": 21, "structure_from_the_learned_potential": {"lattice_angstrom": [[0.0, 4.361, 0.0], [-6.294, -2.18, 0.0], [-2.997, 0.853, 32.954]], "species": ["In", "Ni", "In", "Ni", "Ni", "Ni", "In", "In", "Ni", "C", "C", "C", "C", "C", "C", "C", "C", "C", "C", "C", "C", "C", "C", "C", "C", "C", "C", "C", "C", "C", "C", "C", "C", "C", "C", "C", "C", "C", "C", "C", "C", "C", "C", "C", "C", "C", "C", "C", "C", "C", "C", "C", "C", "C", "C", "C", "C", "C", "C", "C", "C", "C", "C", "C", "C", "C", "C", "C", "C", "C", "C", "C", "C", "C", "C", "C", "C", "C", "C", "C", "C", "C", "C", "C", "C", "C", "C", "C", "C", "C", "C", "C", "C", "C", "C", "C", "C", "C", "C", "Ni", "In", "In", "Ni", "Ni", "Ni", "In", "Ni", "In", "Ni", "Ni", "Ni", "In", "Ni", "In", "Ni", "Ni", "Ni"], "cartesian_positions_angstrom": [[-4.043, 1.431, -13.643], [-2.133, 3.474, -13.549], [-0.155, 1.752, -13.465], [-0.02, 4.002, -12.184], [-4.212, -0.85, -12.133], [-2.116, 1.043, -12.021], [-1.93, 3.227, -10.658], [-4.461, 1.206, -10.564], [-0.025, 1.245, -10.088], [-2.517, 2.927, -8.498], [-3.785, 0.755, -8.482], [-1.218, 0.741, -8.455], [-5.078, -1.444, -8.453], [0.0, 2.868, -8.433], [-3.786, -0.711, -8.058], [-2.51, 1.468, -8.054], [-1.255, 3.633, -8.017], [-5.043, 1.455, -7.992], [-0.001, 1.454, -7.926], [-3.786, -0.728, -6.43], [-2.511, 1.461, -6.437], [-1.256, 3.636, -6.418], [-5.04, 1.454, -6.414], [-6.296, -0.73, -6.374], [-3.776, 2.177, -5.928], [-2.52, 0.009, -5.931], [-5.039, 0.002, -5.908], [-1.261, 2.179, -5.914], [0.0, -0.001, -5.903], [-3.774, 2.184, -4.373], [-2.521, 0.002, -4.372], [-5.032, 0.003, -4.362], [-6.295, 2.176, -4.362], [-1.264, 2.183, -4.366], [-5.032, -1.452, -3.852], [-2.521, 2.91, -3.851], [-3.776, 0.73, -3.852], [-0.002, 2.908, -3.843], [-1.261, 0.726, -3.852], [-5.036, -1.454, -2.313], [-2.518, 2.907, -2.313], [-3.777, 0.727, -2.313], [0.0, 2.907, -2.313], [-1.259, 0.727, -2.313], [-3.777, -0.727, -1.799], [-1.259, 3.634, -1.799], [-2.518, 1.454, -1.799], [-5.036, 1.454, -1.799], [0.0, 1.454, -1.799], [-3.777, -0.727, -0.257], [-1.259, 3.634, -0.257], [-2.518, 1.454, -0.257], [-5.036, 1.454, -0.257], [0.0, 1.454, -0.257], [-2.518, 0.0, 0.257], [0.0, 4.361, 0.257], [-1.259, 2.18, 0.257], [-3.777, 2.18, 0.257], [-5.036, 0.0, 0.257], [-2.518, 0.0, 1.799], [0.0, 4.361, 1.799], [-1.259, 2.18, 1.799], [-3.777, 2.18, 1.799], [-5.036, 0.0, 1.799], [-1.259, 0.727, 2.313], [-5.036, -1.454, 2.313], [0.0, 2.907, 2.313], [-2.518, 2.907, 2.313], [-3.777, 0.727, 2.313], [-1.259, 0.724, 3.849], [-5.034, -1.45, 3.848], [-0.004, 2.907, 3.852], [-2.518, 2.906, 3.85], [-3.776, 0.727, 3.852], [-5.035, 1.458, 4.352], [-0.004, 1.451, 4.353], [-3.772, -0.728, 4.358], [-2.514, 1.451, 4.36], [-1.263, 3.633, 4.362], [-5.037, 1.453, 5.892], [-6.296, -0.728, 5.896], [-3.775, -0.727, 5.902], [-2.517, 1.448, 5.92], [-1.264, 3.632, 5.916], [-5.034, -0.0, 6.366], [0.004, -0.001, 6.396], [-3.78, 2.179, 6.404], [-2.524, -0.003, 6.435], [-1.254, 2.18, 6.425], [-5.036, 0.01, 7.913], [-6.291, 2.188, 7.973], [-3.785, 2.185, 8.0], [-1.257, 2.165, 8.047], [-2.526, -0.01, 8.051], [-5.042, -1.407, 8.414], [-6.256, 0.725, 8.434], [-3.818, 0.72, 8.447], [-2.525, 2.886, 8.49], [-1.254, 0.703, 8.476], [-5.022, 0.234, 10.088], [-0.571, 0.269, 10.561], [-3.113, 2.601, 10.651], [-2.927, 0.427, 12.018], [-0.829, 2.324, 12.133], [-5.023, 1.831, 12.19], [-4.885, -0.283, 13.463], [-2.907, 2.355, 13.546], [-0.998, 0.044, 13.639], [-0.803, 2.218, 14.952], [-5.069, 1.947, 15.011], [-3.001, 0.353, 15.111], [-2.84, 2.497, 16.373], [-0.87, 0.072, 16.476], [-5.198, -0.175, 16.578], [-5.036, 1.97, 17.842], [-2.968, 0.376, 17.942], [-0.94, 2.291, 18.0]]}, "structure_relaxed_in_r2scan": {"lattice_angstrom": [[0.0, 4.361, 0.0], [-6.294, -2.18, 0.0], [-3.059, 0.971, 32.906]], "species": ["In", "Ni", "In", "Ni", "Ni", "Ni", "In", "In", "Ni", "C", "C", "C", "C", "C", "C", "C", "C", "C", "C", "C", "C", "C", "C", "C", "C", "C", "C", "C", "C", "C", "C", "C", "C", "C", "C", "C", "C", "C", "C", "C", "C", "C", "C", "C", "C", "C", "C", "C", "C", "C", "C", "C", "C", "C", "C", "C", "C", "C", "C", "C", "C", "C", "C", "C", "C", "C", "C", "C", "C", "C", "C", "C", "C", "C", "C", "C", "C", "C", "C", "C", "C", "C", "C", "C", "C", "C", "C", "C", "C", "C", "C", "C", "C", "C", "C", "C", "C", "C", "C", "Ni", "In", "In", "Ni", "Ni", "Ni", "In", "Ni", "In", "Ni", "Ni", "Ni", "In", "Ni", "In", "Ni", "Ni", "Ni"], "cartesian_positions_angstrom": [[-4.024, 1.358, -13.606], [-2.097, 3.405, -13.507], [-0.128, 1.675, -13.426], [-0.001, 3.932, -12.125], [-4.191, -0.928, -12.104], [-2.108, 0.945, -11.977], [-1.934, 3.15, -10.626], [-4.437, 1.148, -10.544], [-0.007, 1.262, -10.147], [-2.517, 2.922, -8.482], [-3.78, 0.744, -8.469], [-1.221, 0.733, -8.448], [-5.068, -1.445, -8.441], [0.0, 2.867, -8.436], [-3.783, -0.717, -8.044], [-2.507, 1.46, -8.051], [-1.252, 3.631, -8.016], [-5.046, 1.453, -7.996], [0.001, 1.45, -7.92], [-3.783, -0.729, -6.43], [-2.512, 1.448, -6.439], [-1.252, 3.63, -6.42], [-5.044, 1.454, -6.411], [-6.295, -0.734, -6.378], [-3.774, 2.178, -5.931], [-2.515, -0.004, -5.934], [-5.038, -0.002, -5.909], [-1.26, 2.176, -5.913], [-0.003, -0.004, -5.899], [-3.775, 2.178, -4.371], [-2.518, -0.002, -4.374], [-5.034, -0.001, -4.363], [-6.294, 2.173, -4.36], [-1.263, 2.178, -4.367], [-5.035, -1.456, -3.856], [-2.517, 2.906, -3.858], [-3.776, 0.723, -3.859], [-0.003, 2.903, -3.852], [-1.258, 0.724, -3.857], [-5.036, -1.454, -2.313], [-2.518, 2.907, -2.313], [-3.777, 0.727, -2.313], [0.0, 2.907, -2.313], [-1.259, 0.727, -2.313], [-3.777, -0.727, -1.799], [-1.259, 3.634, -1.799], [-2.518, 1.454, -1.799], [-5.036, 1.454, -1.799], [0.0, 1.454, -1.799], [-3.777, -0.727, -0.257], [-1.259, 3.634, -0.257], [-2.518, 1.454, -0.257], [-5.036, 1.454, -0.257], [0.0, 1.454, -0.257], [-2.518, 0.0, 0.257], [0.0, 4.361, 0.257], [-1.259, 2.18, 0.257], [-3.777, 2.18, 0.257], [-5.036, 0.0, 0.257], [-2.518, 0.0, 1.799], [0.0, 4.361, 1.799], [-1.259, 2.18, 1.799], [-3.777, 2.18, 1.799], [-5.036, 0.0, 1.799], [-1.259, 0.727, 2.313], [-5.036, -1.454, 2.313], [0.0, 2.907, 2.313], [-2.518, 2.907, 2.313], [-3.777, 0.727, 2.313], [-1.257, 0.724, 3.859], [-5.031, -1.458, 3.852], [0.001, 2.904, 3.856], [-2.514, 2.902, 3.858], [-3.773, 0.723, 3.857], [-5.032, 1.453, 4.361], [0.002, 1.449, 4.364], [-3.77, -0.733, 4.366], [-2.515, 1.45, 4.376], [-1.258, 3.63, 4.375], [-5.03, 1.45, 5.901], [-6.29, -0.732, 5.91], [-3.771, -0.73, 5.914], [-2.514, 1.448, 5.936], [-1.258, 3.63, 5.936], [-5.032, -0.001, 6.38], [0.012, -0.008, 6.416], [-3.779, 2.175, 6.421], [-2.521, -0.003, 6.444], [-1.248, 2.175, 6.437], [-5.037, 0.009, 7.923], [-6.281, 2.183, 8.0], [-3.786, 2.184, 8.018], [-1.252, 2.174, 8.05], [-2.525, -0.006, 8.056], [-5.035, -1.408, 8.438], [-6.262, 0.72, 8.446], [-3.811, 0.72, 8.452], [-2.521, 2.893, 8.486], [-1.253, 0.711, 8.471], [-5.026, 0.191, 10.147], [-0.596, 0.308, 10.548], [-3.096, 2.665, 10.631], [-2.922, 0.508, 11.98], [-0.84, 2.382, 12.108], [-5.031, 1.878, 12.126], [-4.901, -0.225, 13.43], [-2.933, 2.404, 13.513], [-1.006, 0.096, 13.61], [-0.829, 2.27, 14.914], [-5.087, 2.004, 14.984], [-3.018, 0.384, 15.092], [-2.866, 2.529, 16.365], [-0.897, 0.119, 16.455], [-5.221, -0.116, 16.546], [-5.07, 2.029, 17.82], [-3.001, 0.413, 17.927], [-0.962, 2.334, 17.997]]}}, {"contact_face": "(0001)", "contact_strains_percent": [2.3, 2.3], "area_angstrom2": 32.9, "formula": "C108In11Ni21", "electron_barrier_eV": 3.8, "hole_barrier_eV": 1.5, "interface_energy_J_per_m2": 3.39, "rough_electron_barriers_at_the_semiconductors_upper_and_lower_faces_from_the_field_in_its_middle_eV": [3.92, 3.67], "k_mesh": [6, 4, 1], "largest_force_eV_per_angstrom": 0.317, "relaxation_settled": true, "thickest_mixed_layer_angstrom": 0.0, "contact_atoms": 32, "contact_atoms_over_3.6_angstrom_from_the_semiconductors": 20, "structure_from_the_learned_potential": {"lattice_angstrom": [[0.0, 4.361, 0.0], [-7.553, 0.0, 0.0], [0.291, -1.394, 32.707]], "species": ["Ni", "Ni", "In", "In", "Ni", "Ni", "Ni", "Ni", "C", "C", "C", "C", "C", "C", "C", "C", "C", "C", "C", "C", "C", "C", "C", "C", "C", "C", "C", "C", "C", "C", "C", "C", "C", "C", "C", "C", "C", "C", "C", "C", "C", "C", "C", "C", "C", "C", "C", "C", "C", "C", "C", "C", "C", "C", "C", "C", "C", "C", "C", "C", "C", "C", "C", "C", "C", "C", "C", "C", "C", "C", "C", "C", "C", "C", "C", "C", "C", "C", "C", "C", "C", "C", "C", "C", "C", "C", "C", "C", "C", "C", "C", "C", "C", "C", "C", "C", "C", "C", "C", "C", "C", "C", "C", "C", "C", "C", "C", "C", "C", "C", "C", "C", "C", "C", "C", "C", "Ni", "Ni", "Ni", "In", "In", "In", "Ni", "Ni", "In", "In", "Ni", "Ni", "Ni", "Ni", "In", "In", "Ni", "Ni", "Ni", "Ni", "In", "In", "Ni", "Ni"], "cartesian_positions_angstrom": [[-6.313, 3.672, -12.467], [-2.528, 1.456, -12.449], [-1.253, 3.65, -11.185], [-5.045, 1.474, -11.172], [-3.771, 3.656, -10.127], [0.002, 1.47, -10.119], [-2.514, 1.474, -10.006], [-6.291, 3.646, -10.006], [-7.544, 2.897, -8.471], [-3.757, 0.718, -8.474], [-2.535, 2.906, -8.473], [-1.254, 0.747, -8.482], [-5.037, 2.933, -8.474], [-6.31, 0.715, -8.476], [-1.262, 3.639, -8.058], [-5.037, 1.455, -8.062], [-6.297, 3.632, -7.954], [-2.51, 1.458, -7.972], [-7.55, 1.451, -7.968], [-3.78, 3.636, -7.964], [-1.257, 3.636, -6.437], [-5.038, 1.458, -6.438], [-6.293, 3.626, -6.384], [-3.771, 3.634, -6.4], [-7.547, 1.461, -6.408], [-2.512, 1.458, -6.413], [-1.253, 2.183, -5.917], [-5.032, 0.007, -5.912], [-6.29, 2.172, -5.909], [-3.776, 2.172, -5.916], [-7.556, 0.005, -5.909], [-2.511, 0.004, -5.914], [-2.51, 0.007, -4.372], [-6.295, 2.174, -4.366], [-5.032, 0.003, -4.365], [-1.254, 2.18, -4.367], [-3.772, 2.177, -4.365], [0.002, -0.002, -4.363], [-3.772, 0.726, -3.851], [-5.034, 2.905, -3.861], [-1.253, 0.726, -3.846], [-2.512, 2.916, -3.858], [-6.291, 0.724, -3.849], [-7.551, 2.909, -3.854], [-3.777, 0.727, -2.313], [-5.036, 2.907, -2.313], [-1.259, 0.727, -2.313], [-2.518, 2.907, -2.313], [-6.294, 0.727, -2.313], [-7.553, 2.907, -2.313], [-2.518, 1.454, -1.799], [-3.777, 3.634, -1.799], [0.0, 1.454, -1.799], [-1.259, 3.634, -1.799], [-5.036, 1.454, -1.799], [-6.294, 3.634, -1.799], [-2.518, 1.454, -0.257], [-3.777, 3.634, -0.257], [0.0, 1.454, -0.257], [-1.259, 3.634, -0.257], [-5.036, 1.454, -0.257], [-6.294, 3.634, -0.257], [-1.259, 2.18, 0.257], [-2.518, 4.361, 0.257], [-6.294, 2.18, 0.257], [0.0, 4.361, 0.257], [-3.777, 2.18, 0.257], [-5.036, 4.361, 0.257], [-1.259, 2.18, 1.799], [-2.518, 4.361, 1.799], [-6.294, 2.18, 1.799], [0.0, 4.361, 1.799], [-3.777, 2.18, 1.799], [-5.036, 4.361, 1.799], [0.0, 2.907, 2.313], [-1.259, 0.727, 2.313], [-5.036, 2.907, 2.313], [-6.294, 0.727, 2.313], [-2.518, 2.907, 2.313], [-3.777, 0.727, 2.313], [0.007, 2.906, 3.857], [-1.254, 0.732, 3.857], [-5.03, 2.913, 3.844], [-6.298, 0.736, 3.856], [-2.51, 2.907, 3.849], [-3.775, 0.735, 3.85], [-3.772, 3.638, 4.356], [-6.286, 3.641, 4.366], [-1.254, 3.636, 4.367], [-5.037, 1.46, 4.355], [-2.51, 1.459, 4.358], [-0.002, 1.454, 4.368], [-3.774, 3.644, 5.901], [-5.028, 1.456, 5.899], [-2.506, 1.463, 5.901], [-6.293, 3.648, 5.916], [-1.249, 3.632, 5.922], [-7.556, 1.455, 5.92], [-3.769, 2.187, 6.384], [-6.288, 2.188, 6.383], [-2.515, 0.007, 6.394], [-5.035, 0.011, 6.436], [-7.549, 4.364, 6.434], [-1.255, 2.183, 6.44], [-3.768, 2.193, 7.937], [-6.278, 2.179, 7.948], [-2.514, 0.007, 7.961], [0.005, 4.36, 8.046], [-5.034, 0.012, 8.072], [-1.254, 2.168, 8.074], [-5.022, 2.895, 8.461], [-3.756, 0.752, 8.454], [-2.527, 2.926, 8.472], [-1.283, 0.696, 8.48], [-6.298, 0.762, 8.477], [-7.512, 2.877, 8.478], [-3.831, 2.213, 9.983], [-6.336, 2.065, 10.083], [-2.382, 0.024, 10.087], [-7.422, 4.269, 10.967], [-4.579, 0.072, 11.395], [-1.78, 2.155, 11.442], [-6.004, 2.357, 12.61], [-2.132, 4.356, 12.837], [-3.439, 2.156, 14.123], [-7.186, 0.131, 14.103], [-0.871, 2.31, 13.806], [-4.678, -0.034, 13.885], [-2.191, -0.018, 15.3], [-5.963, 2.29, 15.202], [-0.932, 2.163, 16.376], [-4.72, 0.116, 16.42], [-3.446, 2.301, 16.802], [-7.24, -0.027, 16.764], [-2.211, 0.058, 17.81], [-5.989, 2.252, 17.784], [-3.497, 2.232, 19.358], [-7.274, 0.11, 19.319], [-0.99, 2.299, 18.909], [-4.752, 0.048, 18.936]]}, "structure_relaxed_in_r2scan": {"lattice_angstrom": [[0.0, 4.361, 0.0], [-7.553, 0.0, 0.0], [0.337, -1.328, 32.775]], "species": ["Ni", "Ni", "In", "In", "Ni", "Ni", "Ni", "Ni", "C", "C", "C", "C", "C", "C", "C", "C", "C", "C", "C", "C", "C", "C", "C", "C", "C", "C", "C", "C", "C", "C", "C", "C", "C", "C", "C", "C", "C", "C", "C", "C", "C", "C", "C", "C", "C", "C", "C", "C", "C", "C", "C", "C", "C", "C", "C", "C", "C", "C", "C", "C", "C", "C", "C", "C", "C", "C", "C", "C", "C", "C", "C", "C", "C", "C", "C", "C", "C", "C", "C", "C", "C", "C", "C", "C", "C", "C", "C", "C", "C", "C", "C", "C", "C", "C", "C", "C", "C", "C", "C", "C", "C", "C", "C", "C", "C", "C", "C", "C", "C", "C", "C", "C", "C", "C", "C", "C", "Ni", "Ni", "Ni", "In", "In", "In", "Ni", "Ni", "In", "In", "Ni", "Ni", "Ni", "Ni", "In", "In", "Ni", "Ni", "Ni", "Ni", "In", "In", "Ni", "Ni"], "cartesian_positions_angstrom": [[-6.282, 3.704, -12.532], [-2.515, 1.409, -12.527], [-1.259, 3.635, -11.236], [-5.026, 1.462, -11.202], [-3.766, 3.635, -10.115], [0.006, 1.455, -10.12], [-2.51, 1.453, -10.07], [-6.291, 3.632, -10.074], [-7.541, 2.889, -8.48], [-3.76, 0.71, -8.474], [-2.539, 2.906, -8.48], [-1.251, 0.746, -8.482], [-5.027, 2.927, -8.48], [-6.316, 0.725, -8.478], [-1.259, 3.634, -8.064], [-5.034, 1.454, -8.064], [-6.295, 3.634, -7.98], [-2.514, 1.457, -7.977], [-7.555, 1.453, -7.957], [-3.776, 3.633, -7.953], [-1.259, 3.634, -6.442], [-5.038, 1.454, -6.444], [-6.295, 3.631, -6.412], [-3.776, 3.635, -6.403], [-7.555, 1.452, -6.409], [-2.517, 1.458, -6.408], [-1.256, 2.184, -5.914], [-5.037, 0.003, -5.916], [-6.295, 2.176, -5.918], [-3.782, 2.179, -5.916], [-7.554, -0.0, -5.916], [-2.515, 0.002, -5.915], [-2.518, -0.004, -4.366], [-6.294, 2.178, -4.37], [-5.038, 0.007, -4.368], [-1.256, 2.181, -4.366], [-3.784, 2.177, -4.367], [-0.002, 0.002, -4.368], [-3.777, 0.726, -3.854], [-5.041, 2.911, -3.856], [-1.262, 0.724, -3.856], [-2.518, 2.902, -3.857], [-6.296, 0.728, -3.854], [-7.551, 2.912, -3.857], [-3.777, 0.727, -2.313], [-5.036, 2.907, -2.313], [-1.259, 0.727, -2.313], [-2.518, 2.907, -2.313], [-6.294, 0.727, -2.313], [-7.553, 2.907, -2.313], [-2.518, 1.454, -1.799], [-3.777, 3.634, -1.799], [0.0, 1.454, -1.799], [-1.259, 3.634, -1.799], [-5.036, 1.454, -1.799], [-6.294, 3.634, -1.799], [-2.518, 1.454, -0.257], [-3.777, 3.634, -0.257], [0.0, 1.454, -0.257], [-1.259, 3.634, -0.257], [-5.036, 1.454, -0.257], [-6.294, 3.634, -0.257], [-1.259, 2.18, 0.257], [-2.518, 4.361, 0.257], [-6.294, 2.18, 0.257], [0.0, 4.361, 0.257], [-3.777, 2.18, 0.257], [-5.036, 4.361, 0.257], [-1.259, 2.18, 1.799], [-2.518, 4.361, 1.799], [-6.294, 2.18, 1.799], [0.0, 4.361, 1.799], [-3.777, 2.18, 1.799], [-5.036, 4.361, 1.799], [0.0, 2.907, 2.313], [-1.259, 0.727, 2.313], [-5.036, 2.907, 2.313], [-6.294, 0.727, 2.313], [-2.518, 2.907, 2.313], [-3.777, 0.727, 2.313], [-0.002, 2.909, 3.859], [-1.258, 0.729, 3.857], [-5.035, 2.903, 3.855], [-6.292, 0.722, 3.856], [-2.516, 2.906, 3.855], [-3.774, 0.726, 3.851], [-3.78, 3.635, 4.36], [-6.293, 3.632, 4.371], [-1.258, 3.634, 4.374], [-5.034, 1.448, 4.365], [-2.515, 1.455, 4.367], [0.001, 1.452, 4.369], [-3.784, 3.637, 5.903], [-5.032, 1.457, 5.909], [-2.506, 1.449, 5.911], [-6.292, 3.635, 5.924], [-1.253, 3.63, 5.928], [-7.554, 1.45, 5.925], [-3.766, 2.18, 6.388], [-6.291, 2.18, 6.401], [-2.523, -0.006, 6.397], [-5.038, 0.007, 6.436], [-7.551, 4.359, 6.441], [-1.254, 2.177, 6.443], [-3.774, 2.185, 7.934], [-6.29, 2.187, 7.958], [-2.516, 0.004, 7.954], [0.002, 4.363, 8.045], [-5.033, 0.013, 8.063], [-1.255, 2.174, 8.074], [-5.024, 2.9, 8.457], [-3.76, 0.75, 8.458], [-2.534, 2.921, 8.465], [-1.282, 0.704, 8.474], [-6.298, 0.76, 8.486], [-7.524, 2.891, 8.499], [-3.863, 2.222, 10.016], [-6.335, 2.009, 10.138], [-2.421, 0.027, 10.078], [-7.46, 4.213, 10.909], [-4.604, 0.086, 11.419], [-1.789, 2.144, 11.431], [-5.949, 2.412, 12.708], [-2.123, 4.367, 12.888], [-3.376, 2.166, 14.123], [-7.142, 0.179, 14.133], [-0.785, 2.354, 13.744], [-4.629, -0.026, 13.925], [-2.169, -0.026, 15.346], [-5.917, 2.371, 15.277], [-0.893, 2.162, 16.341], [-4.698, 0.211, 16.453], [-3.406, 2.404, 16.801], [-7.232, -0.032, 16.836], [-2.173, 0.12, 17.824], [-5.939, 2.306, 17.81], [-3.427, 2.244, 19.367], [-7.218, 0.216, 19.393], [-0.911, 2.411, 18.879], [-4.706, 0.052, 18.965]]}}], "run_times": ["structure search with the learned potential PET-MAD, 3 runs (88 to 140 atoms): 590 to 1,100 s each on 16 vCPUs (AMD EPYC).", "r²SCAN relaxation in our DFT code, 3 runs (88 to 140 atoms): 147 to 290 s each on 16 vCPUs (AMD EPYC, Intel Xeon).", "r²SCAN single point in our DFT code (88 atoms): 460 s on 16 vCPUs (Intel Xeon).", "r²SCAN single point in our DFT code, 2 runs (117 to 140 atoms): 211 to 257 s each on 16 vCPUs (Intel Xeon)."]}